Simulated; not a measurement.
{"formula": "Sc2O3", "space_group": "Ia-3", "property": "the elastic constants, and the bulk, shear and Young's moduli", "method": {"name": "small strains, starting from the crystal as relaxed in AM05", "program": "VASP 6.6.1", "run_in": "AM05", "as_run": ["VASP strained the relaxed crystal, in AM05."], "in_general": "The cell is strained slightly along each independent direction, its atoms are relaxed, and the elastic constants are read from the stresses, in the ground state's own method and magnetic order. The moduli are Hill's means for a dense polycrystal at 0 K. They say how a perfect crystal gives at first, and nothing of when it yields or breaks. Our DFT code, VASP or ABINIT gives the forces and stresses, and our own scripts fit the constants to them. Outside our DFT code they also relax the atoms, and they correct VASP's stress for its cutoff."}, "notes": ["VASP strained the relaxed crystal, in AM05."], "structure": {"cell": {"a": 9.798}, "sites": [["Sc", "8a", 0, 0, 0], ["Sc", "24d", 0.2865, 0, 0.25], ["O", "48e", 0.0956, 0.1414, 0.6312]], "relaxed_in": "AM05", "starting_structure": "a measured one from the Crystallography Open Database"}, "values": {"bulk_modulus_in_GPa": 176, "shear_modulus_in_GPa": 83, "Young's_modulus_in_GPa": 215}, "notes_on_the_results": {"notes": ["Elastic constants in GPa (atoms relaxed under strains of about 1%): C₁₁ = 277, C₁₂ = 125, C₄₄ = 88.2.", "A polycrystal, by Hill's mean: bulk modulus 176 GPa, shear modulus 83.0 GPa, Young's modulus 215 GPa, Poisson's ratio 0.30."]}, "run_times": {"this_calculation": ["The learned potential PET-OMat, finite-difference Hessian to precondition DFT's relaxation, 3 runs (40 atoms): 14 to 18 s each on 4 vCPUs (AMD EPYC), summing to 48 s.", "VASP, AM05 relaxation in a fixed cell for the elastic constants, 3 runs (40 atoms, 4×4×4 k-mesh): from 7.6 min (2 steps) to 33 min (3 steps) on 32 vCPUs, summing to 71 min.", "Together these used 38 vCPU-hours."]}}